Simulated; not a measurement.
{"step": "CH4* → CH3* + H*", "face": "HfSi(210)", "about": "Part of a network of reactions for the thermal atomic layer deposition of HfSi on itself. The slab was cut from the crystal at rev-vdW-DF2's lattice (a = 6.878, b = 3.778, c = 5.234 Å), and is 6.0 Å thick, with its lowest 42% of atoms held and Si outermost. In rev-vdW-DF2 it had the lowest surface energy of 39 endings of 9 low-index faces that aren't polar, each in its smallest cell, at chemical potentials midway between those of the film's equilibria with its two neighbouring solids. In rev-vdW-DF2's tests of this slab with Cl, CO and an adatom, a finer k-mesh than the energies' moved an energy of adsorption by up to 0.004 eV (0.2%), a wider cell (where the site was the same) by 0.009 eV (0.5%), and more held layers by 0.07 eV (4.1%), where the percentages are of those energies' mean size.", "method": "Plane-wave PAW DFT in our DFT code. rev-vdW-DF2 made the structures and vibrations, from starts that learned potentials proposed, and r²SCAN+rVV10, optB88-vdW and RPBE are single points on those structures. optB88-vdW is close kin to rev-vdW-DF2, so their agreement shows little, and RPBE has no dispersion, so it binds large fragments too weakly. A star marks what is adsorbed. Each fragment is alone in its cell on a clean face, where a film that grows is crowded and rough. Energies are electronic, with no zero-point energy unless they say so. The slab is Hf24Si24, with its lowest 20 atoms held, in a cell of 1.07 nm² by 22.5 Å, with a dipole correction. Its k-mesh is 2×2 shifted for structures and 3×3 for energies, which are extrapolated from a Gaussian smearing of 0.2 eV. Each energy had a search for lower electronic states. rev-vdW-DF2's also tested for a magnet, and the other methods have spin only where it found one. Wavenumbers are with the slab held still, so by the reduced mass the stretch of a bond to one of its atoms is too low, by up to about half where that atom is much the lighter. Reactants and products are each at their lowest found, and apart, from runs that aren't among those timed here. Free molecules and solids were relaxed in rev-vdW-DF2 too, in cells and meshes of their own, and each method has one cutoff for them and the slab. Atoms count as bonded within 1.22 times the sum of their covalent radii plus 0.1 Å, and hollows of different stacking aren't told apart.", "search": "The learned potential PET-MAD began 18 scans and 40 guesses with the bonds half made, and refined the lowest, which it also tried at 24 other places. Another learned potential climbed from 32 copies of the lowest tops. DFT tried 3 of the lowest paths, and a lower one may exist. Moves between sites and conformers are taken to be faster than the step. One calculator jumped between all these structures, which is the likely cause of any warning on its trajectory's energy.", "known_errors": ["Against 15 barriers of small molecules on Ru, Rh, Ir and NiAl, derived from measurements (three are those of functionals that match molecular beams, one of them RPBE), the mean absolute error was 0.41 eV (46% of the mean size) in rev-vdW-DF2, 0.50 (55%) in r²SCAN+rVV10, 0.35 (39%) in optB88-vdW and 0.16 (18%) in RPBE. On average rev-vdW-DF2 put the 7 from the gas 0.56 eV (77%) too low, the 5 splittings on the surface 0.29 eV (31%) too low and the 3 recombinations 0.28 eV (22%) too high. In rev-vdW-DF2, 29 differences between them of over 0.2 eV (0.87 on average) were 58% off, and 86% had the right sign. So rev-vdW-DF2 missed our pass mark (0.2 eV and 25%, with differences under 50% off and 85% right in sign). RPBE met it. Trends between faces are barely tested. No measured case had a halogen, a precursor or a large ligand, or was on Mo or a silicide.", "A random 162 steps were searched again on PET-MAD alone, about three times as hard and from another seed. In rev-vdW-DF2 its top was over 0.1 eV lower (about 14% of a typical barrier) in 24, and that much higher in 11. Only 10 of the lower ones were converged saddles that lead to the products, and those were at most 0.5 eV lower.", "As a test of the program alone, VASP made r²SCAN+rVV10 single points on the same structures for 1099 steps of smaller fragments without spin. Its barriers differed from our DFT code's by a mean 0.004 eV (0.6% of their mean size), and by at most 0.03."], "outcome": "The top is a saddle that was converged on DFT's forces, with a negative curvature along its mode. DFT relaxations from its two sides gave the structures before and after it. Those could stop at 0.05 eV/Å, so either may be a shelf and no true minimum.", "top_above_the_reactants_eV": {"rev-vdW-DF2": 1.11, "r²SCAN+rVV10": 1.16, "optB88-vdW": 1.13, "RPBE": 1.19, "range": "0.08 eV, 7% of their mean size (0.05 eV without RPBE)"}, "top_above_the_free_molecule_eV": {"rev-vdW-DF2": 0.81, "r²SCAN+rVV10": 0.8, "optB88-vdW": 0.82, "RPBE": 1.26, "range": "0.46 eV, 50% of their mean size (0.02 eV without RPBE)", "signs": "agree"}, "reaction_energy_eV": {"rev-vdW-DF2": 0.56, "r²SCAN+rVV10": 0.59, "optB88-vdW": 0.64, "RPBE": 0.9, "range": "0.34 eV, 51% of their mean size (0.08 eV without RPBE)", "signs": "agree"}, "rates": {"about": "By transition-state theory, at kT/h over the highest in free energy of the top and the two sides, with no tunnelling, diffusion or count of equivalent paths. Where two fragments meet, a constant is per site, and is to be multiplied by both coverages. The adsorbate's atoms vibrate harmonically on a rigid slab, with imaginary modes and those under 50 cm⁻¹ raised to that, which understates the entropy of what is loosely bound.", "°C": [200, 300, 400], "forward": {"rev-vdW-DF2_zero_point_change_to_the_top_eV": -0.17, "rev-vdW-DF2_prefactor_over_the_top_at_300_°C_per_s": "1.2e+12", "log10_rate_constant_per_s": {"rev-vdW-DF2": [2.1, 3.9, 5.1], "r²SCAN+rVV10": [1.5, 3.4, 4.7], "optB88-vdW": [1.8, 3.6, 4.9], "RPBE": [1.2, 3.1, 4.5], "range": [0.9, 0.8, 0.6], "range_without_RPBE": [0.6, 0.5, 0.4]}}, "backward": {"rev-vdW-DF2_zero_point_change_to_the_top_eV": -0.04, "rev-vdW-DF2_prefactor_over_the_top_at_300_°C_per_s": "4.7e+13", "log10_rate_constant_per_s": {"rev-vdW-DF2": [8.2, 9.2, 9.9], "r²SCAN+rVV10": [8.0, 9.0, 9.8], "optB88-vdW": [8.8, 9.7, 10.4], "RPBE": [10.9, 11.5, 11.9], "range": [2.9, 2.5, 2.1], "range_without_RPBE": [0.8, 0.7, 0.6]}}, "from_the_gas": {"about": "Of an ideal gas that is trapped at every collision, and then either leaves or takes this step, on 15 sites a nm².", "collisions_per_site_and_s_at_10_Pa": [20000.0, 18000.0, 17000.0], "log10_chance_per_collision": {"rev-vdW-DF2": [-9.4, -8.0, -7.0], "r²SCAN+rVV10": [-9.3, -7.9, -6.9], "optB88-vdW": [-9.5, -8.1, -7.0], "RPBE": [-14.2, -12.0, -10.4], "range": [4.9, 4.1, 3.5], "range_without_RPBE": [0.2, 0.2, 0.1]}}}, "in_rev-vdW-DF2": {"apart": {"CH4*": "no bond to the slab", "CH3*": "C to 2 Hf and 1 Si; H to 1 Hf (×2)", "H*": "H to 2 Hf"}, "along_the_path": {"before": {"eV_against_the_top_on_the_structures_mesh": -1.11, "parting_C1–H3_Å": 1.11, "bonded": "no bond to the slab"}, "top": {"eV_against_the_top_on_the_structures_mesh": 0.0, "parting_C1–H3_Å": 1.72, "bonded": "C to 1 Hf; H to 1 Hf and 1 Si"}, "after": {"eV_against_the_top_on_the_structures_mesh": -0.1, "parting_C1–H3_Å": 2.24, "bonded": "C to 1 Hf; H to 1 Hf and 1 Si"}}, "at_the_top": {"bonds_to_the_slab_Å": {"C1–Hf(s)": [2.37], "H3–Si(s)": [1.72], "H3–Hf(s)": [1.99]}, "own_bonds_Å": {"C1–H2": 1.1, "C1–H4": 1.11, "C1–H5": 1.1}, "bader_charge_e": -0.73, "bader_charges_e": {"C1": -0.4, "H2": 0.01, "H3": -0.36, "H4": 0.0, "H5": 0.01}, "work_function_eV": {"clean": 4.4, "with_it": 4.37}, "d_band_centre_of_the_bonded_atoms_when_clean_eV": 1.36, "largest_move_of_a_slab_atom_Å": 0.21, "wavenumbers_cm-1": "581i 88 116 261 344 376 670 858 1111 1322 1389 1420 2902 2993 3028", "structure_Å": "C1 0.00 0.00 2.13; H2 0.03 1.02 2.54; H3 -1.35 -0.04 1.07; H4 1.01 -0.45 2.22; H5 -0.68 -0.61 2.74; Hf(s) 0.14 0.14 -0.23; Si(s) -2.66 0.10 -0.03"}}, "notes": ["No barrier was sought between the gas and its adsorbed state."], "run_times": ["a search for a fragment's poses with the learned potential PET-MAD (53 atoms): 139 s on 16 vCPUs (AMD EPYC).", "a search for a step's saddles with the learned potential PET-MAD (53 atoms): 333 s on 16 vCPUs (AMD EPYC).", "rev-vdW-DF2 search for a saddle and its ends in our DFT code, with the learned potential PET-MAD choosing the steps (53 atoms): 669 s on 16 vCPUs (Intel Xeon).", "rev-vdW-DF2 relaxation of a slab in our DFT code (48 atoms): 69 s on 16 vCPUs (Intel Xeon).", "rev-vdW-DF2 single point on a slab in our DFT code, with a search for lower electronic states, 3 runs (48 to 53 atoms): 25 to 437 s each on 16 vCPUs (AMD EPYC, Intel Xeon).", "r²SCAN+rVV10 single point on a slab in our DFT code, with a search for lower electronic states, 2 runs (48 to 53 atoms): 90 to 202 s each on 16 vCPUs (AMD EPYC, Intel Xeon).", "optB88-vdW single point on a slab in our DFT code, with a search for lower electronic states, 2 runs (48 to 53 atoms): 50 to 60 s each on 16 vCPUs (AMD EPYC).", "RPBE single point on a slab in our DFT code, with a search for lower electronic states, 2 runs (48 to 53 atoms): 24 to 40 s each on 16 vCPUs (AMD EPYC, Intel Xeon).", "searches for saddles and their ends with a learned potential, and not DFT (53 atoms): 35 s on one shared H100.", "rev-vdW-DF2 force constants of an adsorbate by finite differences in our DFT code (53 atoms): 339 s on 16 vCPUs (AMD EPYC)."]}